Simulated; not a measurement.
{"formula": "BaPuO2(TeO3)2", "space_group": "C2/m", "property": "Bader charges", "method": {"name": "r²SCAN+rVV10, with Bader's analysis of the density", "program": "our DFT code", "known_error": "In our tests on over 100 crystals, our DFT code's and VASP's mean charges of an element differed by 0.01 e in the median, and by about 0.3 e at most, in perchlorates, where our DFT code's match a calculation with all the electrons."}, "notes": ["Sites are numbered by element in the order of the structure's list, and are given only where an element's atoms differ by 0.05 e or more.", "A Bader charge is not an oxidation state: in a salt it's usually smaller, and in an alloy it also counts how the atoms share the space.", "Our own script averages the atoms' charges, and gives any maximum of the density on a bond between two like atoms of a non-metal or metalloid to those atoms.", "The values leave out spin–orbit coupling.", "The remaining notes are on the crystal's structure and ground state.", "A partly filled 5f shell has several states in r²SCAN, and a calculation can end in one that is up to 0.1 eV per atom above the lowest, with another gap and another ranking of the magnetic orders.", "r²SCAN puts the filled 5f levels of plutonium too high and the empty ones too low, so the real gap may be much wider than r²SCAN's, as it was by 1.5 to 2 eV in our tests of three dioxides.", "With spin–orbit coupling a gap in r²SCAN+rVV10 is usually too narrow, so it needn't be nearer the real one than the gap without.", "r²SCAN+rVV10 can choose the wrong magnetic order, or give one to a crystal that really has none."], "caution": "The crystal's structure or ground state is in some doubt; see the notes after the results.", "values": {"mean_charges_e": {"Ba": 1.67, "Pu": 2.74, "Te": 2.36, "O": -1.14}, "charges_of_unlike_sites_e": {"O1": -1.24, "O2": -0.88, "O3": -1.22}, "mean_basin_volumes_Å3": {"Ba": 24.1, "Pu": 14.2, "Te": 19.3, "O": 15.4}}, "structure": {"cell": {"a": 13.401, "b": 5.672, "c": 5.662, "beta": 111.39}, "sites": [["Ba", "2a", 0, 0, 0], ["Pu", "2d", 0, 0.5, 0.5], ["Te", "4i", 0.2142, 0, 0.713], ["O", "4i", 0.1854, 0, 0.3702], ["O", "4i", 0.4383, 0, 0.7314], ["O", "8j", 0.1146, 0.2309, 0.7356]], "relaxed_in": "r²SCAN+rVV10", "starting_structure": "a calculated one from the Alexandria database"}, "ground_state": {"method": "r²SCAN+rVV10", "program": "our DFT code", "energy_above_hull_meV_per_atom": 109, "magnetic_order": "ferromagnetic", "kind_of_order_is_decided_in_this_method": false}, "notes_on_the_results": {"notes": ["The remaining notes are on the crystal's structure and ground state.", "The ground state's moments on plutonium are the spins alone, without the orbital moments that spin–orbit coupling brings. The real moments on plutonium, and their order, may be quite different, or they may vanish.", "The magnetic order is undecided, since the lowest states are too close to rank with confidence."]}, "run_times": {"this_property": ["Our DFT code, r²SCAN+rVV10 single point with Bader charges (12 atoms, 240 k-points, spin-polarised): 26 s on 16 vCPUs (AMD EPYC)."]}}